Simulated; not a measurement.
{"formula": "B0.929Sb0.071N", "space_group": "P2_1/m", "property": "random alloy", "of": {"alloy": "B1-xSbxN", "x": 0.071}, "method": {"name": "r²SCAN+rVV10 on a special quasirandom cell of 112 atoms, at 0 K and without the entropy of mixing; the gap is HSE06's without spin–orbit coupling, self-consistent on one k-point, plus what a dense mesh adds in the end members, and with degenerate band edges averaged", "program": "The DFT code, and icet 4.0 for the arrangement", "known_error": "In our tests on crystals other than halides to which it gave 4 to 6 eV, HSE06 missed 14 measured band gaps by 0.4 eV on average, nearly always too narrow, and 28 edges of absorption by as much, either way."}, "notes": ["In our tests two codes' mixing energies differed by up to 1.3 meV per atom, which here would be 0.04 eV in the interaction parameter.", "The cell holds only 4 Sb atoms, so it is a rough stand-in for a random alloy.", "The distances are means over each shared site's 3 nearest atoms in the structure that is given, and leave out any bond that the cell has formed since.", "Coordinates of k are in the reciprocal axes of the conventional cell."], "caution": "Some of these results are doubtful; see the notes after them.", "structure": {"cell": {"a": 2.508, "b": 8.648, "c": 2.508, "beta": 120}, "sites": [[{"B": 0.929, "Sb": 0.071}, "2e", 0, 0.25, 0.1667], ["N", "2e", 0.3333, 0.25, 0.8333]], "relaxed_in": "r²SCAN+rVV10", "starting_structure": "one between the relaxed BN and SbN, both begun in the structure of BN, which is a measured one from the Crystallography Open Database"}, "values": {"band_gap_eV": 4.52, "band_gap_with_spin_orbit_eV": null, "gap_type": null, "bowing_at_this_x_eV": null, "end_members_gaps_in_this_structure_eV": {"BN": 5.52}, "mixing_energy_meV_per_atom": 26.4, "interaction_parameter_eV_per_shared_site": 0.797, "formation_energy_eV_per_atom": -1.217, "density_g_per_cm3": 2.46, "volume_Å3_per_atom": 11.05, "volume_above_vegards_law_percent": 24.4, "mean_lengths_of_the_given_structures_bonds_Å": {"B–N": 1.45, "Sb–N": 2.01}}, "ground_state": {"method": "r²SCAN+rVV10", "program": "dft", "energy_above_hull_meV_per_atom": 93}, "notes_on_the_results": {"notes": ["The cell didn't keep the structure that is given, since its atoms moved up to 1.6 Å from their sites, the atoms of one kind of site moved 0.34 Å together and it was strained by 21%, so its values are those of a distorted form.", "The valence top has only 5% of its weight near k = (0.3, 0.3, 0) and the conduction bottom has only 23% of its weight at M. So the gap is neither direct nor indirect, and may be that of an impurity level within BN's gap.", "The gap with spin–orbit coupling has no value, since the conduction bottom's levels lie 0.08 eV apart in this cell, and the coupling moves them differently. Taken as it stands, the coupling's change of −0.02 eV would give 4.50 eV.", "The bowing has no value, since the end members' structures differ too much.", "SbN keeps this space group, but differs much from BN in its atoms' places or its cell's shape, and the mixing energy and Vegard's law are taken from that form.", "By a learned potential, SbN would distort in this structure and gain 506 meV per atom. Its energy and volume leave that out, while the alloy's cell was free to distort, so the mixing energy may be too low, and the departure from Vegard's law may be the distortion's.", "Among measured and predicted phases the hull is of BN (P6_3/mmc), solid N2 (P4_2/mnm) and Sb, and lies 67 meV per atom below those end members.", "The structure is the supercell's average, in BN's symmetry, and the atoms lie up to 1.57 Å from its sites. A learned potential took the relaxation's first steps, and DFT finished it.", "The formation energy is relative to α-rhombohedral B, rhombohedral Sb and N₂ molecules."]}, "run_times": {"this_property": ["r²SCAN+rVV10 single point, 2 runs (4 atoms): 3 s (224 k-points) and 4 s (324 k-points, spin-polarised) on 4 vCPUs.", "r²SCAN+rVV10 relaxation, 3 runs (4 atoms): from 6 s (324 k-points, 2 steps) to 31 s (324 k-points, 10 steps) on 4 vCPUs (Intel Xeon), summing to 43 s.", "r²SCAN+rVV10 single point with band energies, 3 runs (4 atoms, 324 k-points): from 4 s (bands at 38 k-points) to 5 s (bands at 140 k-points) on 4 vCPUs (Intel Xeon), summing to 13 s.", "The learned potential PET-MAD, first guess at the structure, which DFT may not use (4 atoms): 13 s on 4 vCPUs (AMD EPYC).", "r²SCAN+rVV10 single point, 4 runs (4 atoms): from 5 s (147 k-points, spin-polarised) to 6 s (224 k-points) on 4 vCPUs (AMD EPYC), summing to 22 s.", "r²SCAN+rVV10 relaxation, 7 runs (4 atoms): from 6 s (180 k-points, 4 steps) to 22 s (500 k-points, spin-polarised, 13 steps) on 4 vCPUs (AMD EPYC), summing to 1.7 min.", "r²SCAN+rVV10 relaxation (112 atoms, 2×2×2 k-mesh, 16 steps): 1.7 min on 16 vCPUs (AMD EPYC).", "r²SCAN+rVV10 single point with band energies, 5 runs (4 atoms): from 4 s (28 k-points, bands at 8 k-points) to 6 s (384 k-points, bands at 63 k-points) on 4 vCPUs (AMD EPYC), summing to 26 s.", "r²SCAN+rVV10 single point with band energies, 2 runs: 6 s (4 atoms, 384 k-points, bands at 739 k-points) and 59 s (112 atoms, 1 k-point, bands at 27 k-points) on 16 vCPUs (AMD EPYC).", "The learned potential PET-MAD, relaxations of the shaken end members, with the choice of their supercell (112 atoms): 4.6 min on 4 vCPUs (AMD EPYC).", "HSE06 single point with band energies, 3 runs (4 atoms, bands at 8 k-points): from 6 s (192 k-points) to 13 s (294 k-points) on 16 vCPUs (AMD EPYC), summing to 25 s.", "icet and the learned potential PET-MAD, search for a special quasirandom structure, and its relaxation to start DFT from (112 atoms): 4.7 min on 4 vCPUs (AMD EPYC).", "r²SCAN+rVV10+SOC single point with band energies (4 atoms, 28 k-points, bands at 8 k-points): 6 s on 4 vCPUs (AMD EPYC).", "r²SCAN+rVV10+SOC single point with band energies (112 atoms, 1 k-point, bands at 2 k-points): 34 s on 16 vCPUs (AMD EPYC).", "HSE06 single point with unfolded bands (112 atoms, 1 k-point, bands at 5 k-points): 9.5 min on 16 vCPUs (AMD EPYC).", "Together these used 4.4 vCPU-hours.", "Its runs, timed or not, include those on its pure end members."]}}